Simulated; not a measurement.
{"formula": "BaSrYBiO6", "space_group": "P222", "property": "electric field gradients and quadrupole couplings", "method": {"name": "r²SCAN", "program": "dft", "known_error": "In our tests on 74 crystals, 83 quadrupole couplings of various elements lay typically 10% from the measured ones, and within 25% four times in five, though small ones can be far off."}, "notes": ["The gradients are for atoms at rest. Vzz is the tensor's principal value of largest size. A coupling is the size of eQVzz/h, for the isotope's tabulated quadrupole moment Q (Stone, IAEA, INDC(NDS)-0833, 2021, and for Bi arXiv:2503.19488). A site's number counts its element's sites in the structure's order. The gradients are calculated with harder PAW data than usual, which can change the gradients at elements other than Bi by about a tenth.", "Spin–orbit coupling is left out, which can move the gradients at and beside Bi. In our tests it moved some heavy elements' by next to nothing, and Bi's in Bi₂Se₃ by over half.", "The remaining notes are on the crystal's structure and ground state.", "The gap in r²SCAN is typically 20 to 30% too narrow, by our tests."], "caution": "Some of these results are doubtful; see the notes after them.", "values": {"sites": {"Ba1": {"Vzz_1e21_V_per_m2": 11.9, "asymmetry": 0.57, "isotope": "137Ba", "quadrupole_coupling_size_MHz": 68.0, "highest_NQR_line_MHz": 35.8}, "Ba2": {"Vzz_1e21_V_per_m2": -6.85, "asymmetry": 0.27, "isotope": "137Ba", "quadrupole_coupling_size_MHz": 39.1, "highest_NQR_line_MHz": 19.8}, "Ba3": {"Vzz_1e21_V_per_m2": 16.0, "asymmetry": 0.69, "isotope": "137Ba", "quadrupole_coupling_size_MHz": 91.3, "highest_NQR_line_MHz": 49.2}, "Ba4": {"Vzz_1e21_V_per_m2": -4.57, "asymmetry": 0.43, "isotope": "137Ba", "quadrupole_coupling_size_MHz": 26.1, "highest_NQR_line_MHz": 13.4}, "Sr1": {"Vzz_1e21_V_per_m2": 14.4, "asymmetry": 0.01, "isotope": "87Sr", "quadrupole_coupling_size_MHz": 106, "highest_NQR_line_MHz": 17.6}, "Sr2": {"Vzz_1e21_V_per_m2": 13.5, "asymmetry": 0.05, "isotope": "87Sr", "quadrupole_coupling_size_MHz": 99.4, "highest_NQR_line_MHz": 16.6}, "Sr3": {"Vzz_1e21_V_per_m2": 10.4, "asymmetry": 0.58, "isotope": "87Sr", "quadrupole_coupling_size_MHz": 76.5, "highest_NQR_line_MHz": 12.4}, "Sr4": {"Vzz_1e21_V_per_m2": 6.87, "asymmetry": 0.4, "isotope": "87Sr", "quadrupole_coupling_size_MHz": 50.7, "highest_NQR_line_MHz": 8.33}, "Y": {"Vzz_1e21_V_per_m2": 0.5, "asymmetry": 0.9}, "Bi": {"Vzz_1e21_V_per_m2": 0.65, "asymmetry": 0.63, "Vzz_axis": "at 23° to its shortest bond (to O)", "isotope": "209Bi", "quadrupole_coupling_size_MHz": 6.6, "highest_NQR_line_MHz": 1.06}, "O1": {"Vzz_1e21_V_per_m2": 8.18, "asymmetry": 0.18, "isotope": "17O", "quadrupole_coupling_size_MHz": 5.06, "highest_NQR_line_MHz": 1.51}, "O2": {"Vzz_1e21_V_per_m2": 8.17, "asymmetry": 0.19, "isotope": "17O", "quadrupole_coupling_size_MHz": 5.06, "highest_NQR_line_MHz": 1.51}, "O3": {"Vzz_1e21_V_per_m2": 8.02, "asymmetry": 0.14, "isotope": "17O", "quadrupole_coupling_size_MHz": 4.97, "highest_NQR_line_MHz": 1.48}, "O4": {"Vzz_1e21_V_per_m2": 7.86, "asymmetry": 0.09, "isotope": "17O", "quadrupole_coupling_size_MHz": 4.86, "highest_NQR_line_MHz": 1.46}, "O5": {"Vzz_1e21_V_per_m2": 8.25, "asymmetry": 0.13, "isotope": "17O", "quadrupole_coupling_size_MHz": 5.11, "highest_NQR_line_MHz": 1.53}, "O6": {"Vzz_1e21_V_per_m2": 7.94, "asymmetry": 0.12, "isotope": "17O", "quadrupole_coupling_size_MHz": 4.92, "highest_NQR_line_MHz": 1.47}}}, "structure": {"cell": {"a": 8.522, "b": 8.535, "c": 8.487}, "sites": [["Ba", "1a", 0, 0, 0], ["Ba", "1b", 0.5, 0, 0], ["Ba", "1c", 0, 0.5, 0], ["Ba", "1g", 0, 0.5, 0.5], ["Sr", "1d", 0, 0, 0.5], ["Sr", "1e", 0.5, 0.5, 0], ["Sr", "1f", 0.5, 0, 0.5], ["Sr", "1h", 0.5, 0.5, 0.5], ["Y", "4u", 0.2517, 0.2498, 0.7479], ["Bi", "4u", 0.2523, 0.2496, 0.253], ["O", "4u", 0.0083, 0.2681, 0.2192], ["O", "4u", 0.2096, 0.214, 0.4929], ["O", "4u", 0.239, 0.0073, 0.2174], ["O", "4u", 0.2727, 0.4923, 0.2886], ["O", "4u", 0.2906, 0.2836, 0.0092], ["O", "4u", 0.493, 0.2285, 0.2957]], "relaxed_in": "r²SCAN", "starting_structure": "a calculated one from the Materials Project"}, "ground_state": {"method": "r²SCAN", "program": "dft", "energy_above_hull_meV_per_atom": 18, "magnetic_order": "none"}, "notes_on_the_results": {"notes": ["By Löwdin's projections, Bi's p orbital along the axis of Vzz holds 0.57 electrons, and the two across it 0.57 each on average. These counts move charge from anions to cations, so they compare only between sites with like neighbours, and to about 0.03 electron. In our tests an imbalance of under 0.2 electron followed the gradient poorly.", "Where the asymmetry is near 1, Vzz's sign and axis say little.", "The remaining notes are on the crystal's structure and ground state.", "Learned potentials relaxed some other structures of this formula and put them higher, and DFT didn't calculate them, so one may still be lower."]}, "run_times": {"this_property": ["r²SCAN single point with electric field gradients (40 atoms, 54 k-points, 800 eV cutoff): 54 s on 16 vCPUs (AMD EPYC).", "r²SCAN single point (40 atoms, 54 k-points): 44 s on 16 vCPUs (AMD EPYC).", "Together these used 26 vCPU-minutes."]}}